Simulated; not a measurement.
{"property": "energy of a planar fault", "host": "NiGa", "host_structure": "B2", "fault": "antiphase boundary on (1 1 0), with a shift of 1/2[1 -1 1]", "series": ["The antiphase boundary on (1 1 0), with a shift of 1/2[1 -1 1] in B2 crystals", "Planar faults in B2 NiGa"], "definition": "The energy is the excess over the perfect crystal, for each unit of the fault's area. As it relaxed, its two sides moved 1.1 Å sideways from the ideal structure's.", "method": "r²SCAN, with plane waves and PAW, in a periodic cell of 24 atoms with no vacuum, and one fault in its 25 Å. The learned potential PET-MAD relaxed 4 shaken starts, and 4 in cells doubled in the plane. r²SCAN relaxed the ideal structure, the potential's lowest and a shake of the best, with the atoms and the cell's third vector free. No atom was added or removed. The plane waves faded out smoothly about a cutoff of 480 eV, with Gaussian smearing of 0.2 eV, and energies are taken to zero width. It was relaxed on 14×10×2 (generalised) k-points, and its energy is on 28×20×4 (generalised). The DFT code's search for lower electronic states ran on each final structure, and included magnetic ones. PBEsol, RPBE and LDA repeated it as single points on r²SCAN's structures, at 360, 360 and 360 eV. The structures were scaled by 0.999 for PBEsol, 1.024 for RPBE and 0.987 for LDA, which brings the pure host to that functional's own volume. There is no spin–orbit coupling, and no vibration or temperature. Neighbours are listed out to 3.04 Å, or to 1.22 times the nearest one's distance if that is more.", "known_errors": "This method missed its check against measurements. On 15 faults in eight ordered metals the median error was 41% (57 mJ/m²), 13 were too high, seven of them twofold or more, and only 52 of 75 pairs were in the right order. Cells half as long again moved 14 faults' energies by 1.2 mJ/m² (0.5%) on average, and at most by 9 (2.5%). A search with about three times the starts changed none of 19 boundaries drawn at random. A metal's expansion is an estimate, corrected by the finer mesh's stress and a guessed stiffness, and can differ by 0.05 Å from its relaxed structure's.", "fault_energy_mJ_per_m2": {"r2SCAN": 222, "PBEsol": 184, "RPBE": 124, "LDA": 189}, "agreement": "The methods agree on the sign. They span 98, or 55% of their mean size.", "at_the_fault_r2SCAN": {"energy_for_each_cell_of_the_plane_meV": 162.0, "area_of_that_cell_ang2": 11.71, "on_the_coarser_mesh_mJ_per_m2": 211, "expansion_along_the_normal_ang": 0.1, "nearest_inequivalent_atoms": [{"element": "Ga", "height_ang": -5.14, "neighbours_ang": "2 Ni at 2.481, 4 Ni at 2.491, 2 Ni at 2.503, 1 Ga at 2.838, 1 Ga at 2.862, 3 Ga at 2.878, 1 Ga at 2.943", "bader_charge_e": 0.33}, {"element": "Ni", "height_ang": -5.12, "neighbours_ang": "2 Ga at 2.481, 4 Ga at 2.496, 2 Ga at 2.503, 1 Ni at 2.800, 1 Ni at 2.870, 2 Ni at 2.878, 1 Ni at 2.907, 1 Ni at 2.929", "bader_charge_e": -0.34}, {"element": "Ni", "height_ang": -3.11, "neighbours_ang": "2 Ga at 2.482, 6 Ga at 2.492, 1 Ni at 2.800, 1 Ni at 2.847, 2 Ni at 2.878, 1 Ni at 2.901, 1 Ni at 2.929", "bader_charge_e": -0.34}, {"element": "Ga", "height_ang": -3.09, "neighbours_ang": "2 Ni at 2.472, 6 Ni at 2.493, 2 Ga at 2.838, 1 Ga at 2.871, 2 Ga at 2.878, 1 Ga at 2.943", "bader_charge_e": 0.35}, {"element": "Ga", "height_ang": -1.09, "neighbours_ang": "1 Ni at 2.462, 2 Ni at 2.477, 2 Ni at 2.482, 2 Ni at 2.507, 2 Ga at 2.760, 1 Ga at 2.839, 1 Ga at 2.871, 2 Ga at 2.878", "bader_charge_e": 0.3}, {"element": "Ni", "height_ang": -1.08, "neighbours_ang": "1 Ga at 2.462, 2 Ga at 2.472, 2 Ga at 2.477, 2 Ga at 2.507, 2 Ni at 2.737, 1 Ni at 2.847, 2 Ni at 2.878, 1 Ni at 2.901", "bader_charge_e": -0.3}, {"element": "Ga", "height_ang": 5.15, "neighbours_ang": "2 Ni at 2.481, 4 Ni at 2.491, 2 Ni at 2.503, 1 Ga at 2.838, 1 Ga at 2.862, 3 Ga at 2.878, 1 Ga at 2.943", "bader_charge_e": 0.33}]}, "starts_on_the_coarser_mesh_r2SCAN": [{"start": "the ideal structure", "atoms": 24, "energy_mJ_per_m2": 554, "sideways_move_from_the_ideal_ang": 0.0}, {"start": "the potential's lowest", "atoms": 24, "energy_mJ_per_m2": 217, "sideways_move_from_the_ideal_ang": 1.06, "ended": "as the one given"}, {"start": "a shake of the best", "atoms": 24, "energy_mJ_per_m2": 217, "sideways_move_from_the_ideal_ang": 1.06}], "perfect_crystal_r2SCAN": {"space_group": "Pm-3m (221)", "unstrained_cell_to_which_the_indices_refer": {"a_ang": 2.878, "b_ang": 2.878, "c_ang": 2.878, "alpha": 90.0, "beta": 90.0, "gamma": 90.0}, "bulk_modulus_at_fixed_shape_and_sites_GPa": 177, "atoms": [{"element": "Ni", "neighbours_ang": "8 Ga at 2.492, 6 Ni at 2.878", "bader_charge_e": -0.34}, {"element": "Ga", "neighbours_ang": "8 Ni at 2.492, 6 Ga at 2.878", "bader_charge_e": 0.34}]}, "structure_r2SCAN": {"space_group": "C2/m (12)", "cell_ang": [[2.878, 0.0, 0.0], [0.0, 4.07, 0.0], [-1.439, -3.098, 24.52]], "atoms_ang": ["Ni 0.002 2.553 0.964", "Ga 1.441 0.517 0.966", "Ni 0.002 0.504 3.001", "Ga 1.441 2.542 2.999", "Ni 0.002 2.553 5.030", "Ga 1.441 0.519 5.039", "Ni 0.002 0.545 7.081", "Ga 1.441 2.566 7.063", "Ni 0.002 2.489 9.096", "Ga 1.441 0.457 9.116", "Ni 0.002 0.416 11.125", "Ga 1.441 2.469 11.118", "Ni 1.441 -0.441 13.290", "Ga 0.002 1.575 13.297", "Ni 1.441 1.555 15.319", "Ga 0.002 -0.482 15.299", "Ni 1.441 -0.570 17.335", "Ga 0.002 1.479 17.352", "Ni 1.441 1.492 19.385", "Ga 0.002 -0.544 19.376", "Ni 1.441 -0.529 21.414", "Ga 0.002 1.502 21.416", "Ni 1.441 1.491 23.452", "Ga 0.002 -0.542 23.449"]}, "run_times": ["r²SCAN relaxation of the perfect crystal, in the DFT code (2 atoms): 16 s on 8 vCPUs (AMD EPYC).", "a search of a boundary's structures on the learned potential PET-MAD (24 atoms): 47 s on 16 vCPUs (AMD EPYC).", "r²SCAN relaxation of a fault, with single points of it and of the perfect crystal, in the DFT code (24 atoms): 1,797 s on 16 vCPUs (Intel Xeon).", "PBEsol search for the perfect crystal's volume, in the DFT code (2 atoms): 13 s on 8 vCPUs (Intel Xeon).", "PBEsol single points on r²SCAN's structures, in the DFT code (24 atoms): 332 s on 16 vCPUs (AMD EPYC 9755).", "RPBE search for the perfect crystal's volume, in the DFT code (2 atoms): 22 s on 8 vCPUs (Intel Xeon).", "RPBE single points on r²SCAN's structures, in the DFT code (24 atoms): 395 s on 16 vCPUs (AMD EPYC 9755).", "LDA search for the perfect crystal's volume, in the DFT code (2 atoms): 14 s on 8 vCPUs (Intel Xeon).", "LDA single points on r²SCAN's structures, in the DFT code (24 atoms): 355 s on 16 vCPUs (AMD EPYC 9755)."]}